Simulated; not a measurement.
{"formula": "ZrPdCuSi2", "space_group": "I-4m2", "property": "dilute substitutional solute", "of": {"solute": "Ga"}, "method": {"name": "r²SCAN supercell, relaxed in a fixed cell and corrected for its strain", "program": "dft", "known_error": "In pure non-magnetic metals, plain r²SCAN missed 22 measured heats of solution by 0.13 eV on average and up to 0.5, 32 changes of volume by 0.6 Å³ and up to 3.8, with transition metals' the worst, and 18 bindings with a vacancy by 0.07 eV and up to 0.2, and all three heats at saturation were 0.3 to 0.7 eV too high; no compound was checked."}, "notes": ["One atom of Ga took the place of one of Si or Cu or Pd or Zr in a supercell of 60 atoms that repeats every 10.3 Å, and the atoms were relaxed in the fixed cell. Each of four unlike sites was calculated."], "values": {"replaces": "Si", "heat_of_solution_from_its_element_eV": 0.02, "chemical_potential_of_the_replaced_atom_for_that_heat_from_its_element_eV": -0.35, "heat_of_solution_at_saturation_eV": 0.34, "change_of_volume_Å3_per_solute_atom": 2.7}, "structure": {"cell": {"a": 3.811, "c": 10.333}, "sites": [["Zr", "2a", 0, 0, 0], ["Pd", "2c", 0, 0.5, 0.25], ["Cu", "2d", 0, 0.5, 0.75], ["Si", "4e", 0, 0, 0.3894]], "relaxed_in": "r²SCAN", "starting_structure": "a guess, made by putting other elements into another crystal's structure, and relaxing or resizing it with learned potentials"}, "ground_state": {"method": "r²SCAN", "program": "dft", "energy_above_hull_meV_per_atom": 0, "magnetic_order": "none"}, "notes_on_the_results": {"notes": ["Its heat of solution on Si is 0.02 eV, counted from α-Ga (space group Cmce). That is for the growth of the host that favours the solute most, with a chemical potential, counted from the element at 0 K, of −0.35 eV for Si, in equilibrium with solid Pd₂Si from the Materials Project, solid ZrPdSi from the Materials Project and solid ZrCu₄Si₂ from Alexandria. The heat would be 0.39 eV on Cu, 0.83 eV on Pd and 2.11 eV on Zr, in the growth that favours each. So those differences needn't be site preferences. The Ga prefers the site of Si to that of Cu by 0.72 eV where the host is grown poorest in Si, the site of Si to that of Cu by 0.02 eV where it is poorest in Cu, the site of Si to that of Cu by 0.12 eV where it is poorest in Pd, and the site of Si to that of Cu by 0.29 eV where it is poorest in Zr. At saturation the heat on Si is 0.34 eV, with chemical potentials, counted from the elements at 0 K, of −0.15 eV for Ga and −0.18 eV for Si, in equilibrium with solid ZrPdSi from the Materials Project, solid PdGa from the Materials Project and solid Zr₃Cu₄Si₄ from the Materials Project. The higher the heat at saturation, the less dissolves.", "With the Ga on Si, relaxing moves the nearest atoms: 1 Si by 0.03 Å outwards; 2 Pd by 0.07 Å outwards; 2 Cu by 0.05 Å outwards. The Ga stays on the site, and as nearest neighbours has 1 Si at 2.32 Å, 2 Cu at 2.43 Å and 2 Pd at 2.45 Å. By the cell's stress and the host's bulk modulus, each atom of Ga would swell the crystal by 2.7 Å³, or 18% of a mean atom's volume. This state has no moments, and no run started with one on the solute.", "On Cu the Ga would change the volume by +3.1 Å³, and has 4 Si at 2.50 Å and 4 Pd at 2.65 Å. On Pd it would change the volume by +0.5 Å³, and has 4 Si at 2.46 Å and 4 Cu at 2.64 Å. On Zr it would change the volume by +5.2 Å³, and has 8 Si at 2.93 Å, 4 Cu at 3.22 Å and 4 Pd at 3.24 Å.", "No site between the atoms was calculated. Each cell was relaxed again after the Ga had been pushed 0.3 Å off its place, so that no symmetry could hold it. That gained no more than 0.02 eV. A lower form may still have been missed. Zero-point motion and the entropy of vibrations are left out."]}, "run_times": {"this_property": ["Choice of a supercell: 2 s on 16 vCPUs (AMD EPYC).", "r²SCAN single point, 11 runs: from 31 s (5 atoms, 2,160 k-points) to 3.9 min (60 atoms, 180 k-points) on 16 vCPUs, summing to 17 min.", "r²SCAN relaxation in a fixed cell, 12 runs (60 atoms, 16 k-points): from 26 s (4 steps) to 94 s (5 steps) on 16 vCPUs, summing to 9.0 min.", "Together these used 7.0 vCPU-hours.", "Its runs, timed or not, include those on the perfect crystal, but not any shared ones behind its elements' energies and its competing phases."]}}